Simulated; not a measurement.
{"series": "CHC(O)CHCC*, on the clean faces of conductors", "what_changes": "the face", "about": "These values are gathered from the members' own records, and the series may have further members that aren't given here. A pair of members is compared in the methods that have both. The methods disagree on it if two put it in opposite orders, each by more than any stated margin, and it's otherwise too close to tell if one is within that margin. Signs are counted likewise. A percentage is null where the mean size is within the margin. Agreement between methods doesn't show that they're right.", "quantities": [{"quantity": "the energy of 5 CH4(g) + H2O(g) → CHC(O)CHCC* + 10 H2(g), in eV", "methods_and_checks": ["Plane-wave PAW DFT. rev-vdW-DF2 made the structures and vibrations, from starts that learned potentials proposed, and r²SCAN+rVV10, optB88-vdW and RPBE are single points on those structures. optB88-vdW is close kin to rev-vdW-DF2, so their agreement shows little, and RPBE has no dispersion, so it binds large fragments too weakly. A star marks what is adsorbed. Each fragment is alone in its cell on a clean face, where a film that grows is crowded and rough. Energies are electronic, with no zero-point energy unless they say so. Against 9 binding energies of H, O and small molecules on Ru, Rh and Ir, derived from measurements, the mean absolute error was 0.33 eV (29% of the mean size) in rev-vdW-DF2, 0.49 (43%) in r²SCAN+rVV10, 0.33 (29%) in optB88-vdW and 0.29 (25%) in RPBE. In rev-vdW-DF2, all of them were too strong. RPBE's error is mostly that of NH₃ and two alkanes, which it binds too weakly or not at all. In rev-vdW-DF2, 7 differences between them of over 0.2 eV (0.61 on average) were 25% off, and 100% had the right sign. So rev-vdW-DF2 missed our pass mark (0.2 eV and 25%, with differences under 50% off and 85% right in sign). Trends between faces are barely tested. No measured case had a halogen, a precursor or a large ligand, or was on Mo or a compound."], "members": [{"member": "Rh(100)", "rev-vdW-DF2": 5.76, "r²SCAN+rVV10": 6.23, "optB88-vdW": 5.83, "RPBE": 7.81}, {"member": "RuAl(110)", "rev-vdW-DF2": 6.0, "r²SCAN+rVV10": 6.46, "optB88-vdW": 6.1, "RPBE": 8.1}], "agreement": {"margin": 0.05, "all methods but RPBE": {"on_each_member's_sign": {"agree": 2, "disagree": 0}, "on_each_pair's_order": {"agree": 1, "disagree": 0}}, "all methods": {"on_each_member's_sign": {"agree": 2, "disagree": 0}, "on_each_pair's_order": {"agree": 1, "disagree": 0}}, "r²SCAN+rVV10 against rev-vdW-DF2": {"on_each_member's_sign": {"agree": 2, "disagree": 0}, "on_each_pair's_order": {"agree": 1, "disagree": 0}, "mean_difference": 0.465, "mean_absolute_difference_as_percent_of_the_mean_size": 7.9, "mean_absolute_difference_in_changes_between_members_as_percent_of_their_mean_size": 4.2}, "optB88-vdW against rev-vdW-DF2": {"on_each_member's_sign": {"agree": 2, "disagree": 0}, "on_each_pair's_order": {"agree": 1, "disagree": 0}, "mean_difference": 0.085, "mean_absolute_difference_as_percent_of_the_mean_size": 1.4, "mean_absolute_difference_in_changes_between_members_as_percent_of_their_mean_size": 12.5}, "RPBE against rev-vdW-DF2": {"on_each_member's_sign": {"agree": 2, "disagree": 0}, "on_each_pair's_order": {"agree": 1, "disagree": 0}, "mean_difference": 2.07, "mean_absolute_difference_as_percent_of_the_mean_size": 35.3, "mean_absolute_difference_in_changes_between_members_as_percent_of_their_mean_size": 20.8}}}]}